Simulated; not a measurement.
{"material": "amorphous SiO₂/largely crystalline HfO₂ with an oxide layer of 50% La and 50% Tm", "family": "dipole layers between amorphous silica and largely crystalline hafnia", "design": {"dopant": "La", "codopant": "Tm", "share": 50}, "added_cations_1e14_per_cm2": {"La": 3.63, "Tm": 3.63}, "method": "Learned potentials made this structure. NEP89 quenched the two films, and PET-MAD relaxed them, and then, with every mass set to 25 u, melted the middle of the stack at 5000 K, held it at 3200 K for 4.5 ps, cooled it to 1400 K in 9 ps and then to 100 K, and relaxed it. r²SCAN in our DFT code at 500 eV (PAW, Γ point, dipole correction) then relaxed it for up to 12 steps, towards 0.12 eV/Å. Atoms tagged 0 stayed where the potentials put them, and those tagged 2 moved as one body. The undoped stacks' and crystalline oxides' values were calculated beforehand in our DFT code, with the same PAW files. A threshold shift is the vacuum step of a blank, which is the same stack with a layer of HfO₂, less this stack's. The learned potential is poor for open 4f shells, so it melted Lu in place of Tm, and only the DFT relaxation tells the two apart. There Tm is trivalent, with its 4f electrons held in the core, so their levels are left out of the gap.", "check_against_measurements": "This method missed its check: for six elements, differences between mean shifts were 0.32 V off, where 0.25 was allowed and predicting no change gives 0.44. That supports a large change's direction, and not its size. The other quantities are unchecked. No measured shift was compared for Tm.", "limits": "There is no silicon channel, gate metal or fixed charge, and the layer was put at the interface by hand. The potentials have no explicit long-range electrostatics. PET-MAD's energies favour large dipoles more than r²SCAN's do, so it probably exaggerates differences between layers. The slab's free faces can set its gap. The melt's height is fixed by an assumed volume for each oxide, which the added thickness mostly repeats.", "note": "This is one small glass. Its step scatters from glass to glass by 0.6 to 1.2 V, depending on the layer, so only the mean of many is a prediction. A state's shares are as our DFT code divides it among the atoms, and another division would give other shares.", "caution": "Some of these results are doubtful; see the notes after them.", "zero_of_the_shifts": "The blank only adds HfO₂ to HfO₂, which should shift nothing, yet its vacuum step lies 0.26 ± 0.05 V from that of the stack with no layer, for an unknown cause. So the zero of these shifts is unsure by about that much, and those from the blank were mostly more negative than the measured ones.", "threshold_shift_of_all_cells_V": {"mean": -0.441, "standard_error": 0.075, "cells": 128, "mean_from_the_stack_with_no_layer": -0.177}, "r2SCAN": {"vacuum_step_hafnia_less_silica_eV": -1.326, "slab_gap_eV": 3.674, "highest_filled_state_shares": {"Si": 0.0, "O": 0.95, "Hf": 0.05, "Tm": 0.0, "La": 0.0}, "lowest_empty_state_shares": {"Si": 0.0, "O": 0.4, "Hf": 0.59, "Tm": 0.0, "La": 0.0}, "threshold_shift_V": -0.218, "largest_force_left_eV_per_angstrom": 0.327, "dopants": {"La": {"effective_coordination_number": 5.53, "oxygen_bond_angstrom": 2.426, "share_of_its_oxygens_on_Si": 0.43, "share_of_its_oxygens_on_Hf": 0.62}, "Tm": {"effective_coordination_number": 5.3, "oxygen_bond_angstrom": 2.218, "share_of_its_oxygens_on_Si": 0.52, "share_of_its_oxygens_on_Hf": 0.52}}, "Si_O_Si_bridges": 39, "oxygens_on_one_Si": 18, "O_O_bonds": 0}, "structure_from_the_learned_potentials": {"cell_angstrom": [10.5, 10.5, 29.0], "elements": "Si O Si Si Si O O O O Si O O Si O O O O O Si O O Si O O Si Si O Si O Si O O O O Si O O Si O Si O O O Si Si O Si Si Si O Si O O O Si O O O O O O O O Si O O O O O Si O O Hf O Hf O O O O O O Hf O O O Hf Hf O Hf O O Hf Hf Hf O O Hf O Hf O O Hf Hf Hf O Hf O O O Hf O O Hf Hf Hf O O O O O O Hf O O Hf O O O O O O O O O O Hf O O Hf Hf O O O O O O Tm O O La O La La O O O Tm O Tm O O Tm La O", "tags": "00001001110001000001110011011001110110111000011011000011100110111100100022121212221221212222211121112112212222112212212112211122222111111211111111111111111111111111", "positions_angstrom": [[8.664, 9.329, 6.179], [10.185, 8.838, 6.118], [7.684, 6.596, 6.032], [7.259, 2.282, 8.458], [8.886, 8.348, 11.154], [2.057, 10.131, 6.1], [5.978, 1.662, 7.664], [9.471, 2.0, 11.511], [3.344, 1.705, 16.813], [2.816, 2.354, 9.061], [9.453, 3.037, 5.185], [3.985, 9.291, 7.575], [4.941, 5.082, 6.205], [10.241, 0.146, 9.574], [10.035, 4.465, 7.434], [1.264, 8.725, 8.164], [8.048, 9.364, 7.699], [1.68, 3.224, 8.231], [7.469, 8.053, 8.498], [3.145, 3.274, 14.803], [3.803, 7.366, 9.754], [2.578, 1.866, 15.333], [6.226, 5.941, 5.689], [8.746, 0.332, 5.568], [5.274, 4.37, 9.129], [4.245, 6.424, 11.048], [8.416, 2.32, 7.342], [9.049, 0.782, 10.538], [4.118, 3.266, 9.275], [5.539, 1.998, 6.118], [4.389, 0.881, 5.848], [8.512, 7.437, 12.41], [0.933, 7.311, 13.358], [7.788, 1.295, 9.648], [3.386, 0.126, 6.889], [2.76, 1.513, 10.5], [0.573, 5.008, 9.882], [2.026, 5.938, 6.052], [10.316, 8.127, 10.401], [3.221, 10.456, 10.804], [6.755, 3.7, 9.033], [6.88, 1.986, 5.195], [7.811, 8.13, 5.43], [4.512, 8.522, 8.876], [0.859, 4.606, 8.348], [8.641, 9.948, 11.435], [7.645, 1.114, 14.358], [1.22, 8.806, 6.542], [9.047, 3.206, 12.567], [5.291, 5.29, 10.452], [9.922, 4.499, 5.805], [8.8, 5.603, 5.41], [1.813, 5.718, 7.653], [5.887, 7.891, 8.358], [7.088, 5.469, 15.95], [6.863, 0.903, 12.984], [3.632, 10.09, 12.304], [4.932, 5.23, 7.809], [3.539, 5.602, 5.587], [1.948, 9.527, 10.485], [10.328, 4.108, 13.035], [0.9, 5.006, 5.289], [4.561, 9.82, 9.974], [0.67, 9.28, 9.576], [7.724, 8.014, 10.066], [8.608, 2.475, 14.024], [4.967, 3.49, 5.894], [1.839, 7.519, 5.799], [0.982, 1.909, 15.605], [8.409, 1.913, 5.771], [7.998, 6.759, 7.646], [3.024, 1.074, 8.133], [6.222, 5.395, 22.289], [7.333, 3.645, 21.999], [4.584, 0.427, 19.646], [10.054, 0.143, 21.801], [5.41, 3.852, 17.8], [7.664, 1.896, 23.813], [8.717, 2.159, 19.512], [4.855, 1.893, 23.765], [10.054, 3.638, 21.797], [3.557, 0.142, 23.388], [8.709, 10.412, 14.745], [2.085, 0.142, 21.996], [7.335, 0.148, 21.999], [10.025, 0.259, 16.288], [0.97, 1.892, 22.278], [0.69, 5.431, 20.139], [0.972, 8.893, 22.28], [2.413, 8.894, 23.81], [2.412, 1.895, 23.804], [8.809, 3.643, 23.386], [0.971, 5.391, 22.279], [1.846, 2.274, 18.314], [0.387, 3.752, 17.938], [0.654, 8.868, 20.054], [6.222, 8.897, 22.287], [2.989, 5.882, 16.06], [10.07, 7.152, 19.668], [8.72, 5.48, 19.308], [4.806, 0.146, 21.805], [3.76, 7.425, 19.992], [1.539, 5.614, 17.443], [8.809, 0.145, 23.388], [7.666, 5.394, 23.815], [4.134, 4.32, 16.19], [10.107, 1.894, 23.757], [4.856, 5.394, 23.763], [2.084, 7.143, 21.997], [6.219, 1.896, 22.288], [3.188, 9.42, 19.507], [2.7, 7.127, 18.343], [3.558, 7.142, 23.389], [3.555, 3.643, 23.388], [1.829, 8.931, 17.862], [10.052, 7.142, 21.797], [4.855, 8.892, 23.76], [5.734, 5.001, 15.138], [2.412, 5.392, 23.809], [3.412, 2.035, 19.576], [5.908, 1.941, 20.156], [8.811, 7.143, 23.389], [7.665, 8.899, 23.814], [3.384, 9.197, 16.634], [4.551, 3.906, 19.653], [8.363, 8.108, 19.623], [4.804, 7.143, 21.804], [10.107, 5.391, 23.754], [4.804, 3.643, 21.805], [2.084, 3.644, 21.992], [10.107, 8.888, 23.756], [9.152, 1.967, 16.674], [5.495, 0.27, 17.916], [0.309, 5.491, 15.85], [5.593, 8.147, 19.66], [4.745, 0.053, 16.005], [0.316, 7.337, 17.776], [7.334, 7.146, 22.004], [9.816, 3.799, 19.705], [7.024, 6.752, 19.102], [6.497, 1.262, 15.535], [6.121, 5.284, 20.169], [3.512, 5.462, 20.163], [7.865, 6.228, 14.711], [7.992, 4.236, 16.435], [5.265, 7.131, 12.131], [6.966, 5.88, 12.826], [6.812, 6.518, 17.158], [0.875, 9.156, 15.843], [9.9, 7.427, 14.98], [1.042, 0.4, 18.004], [2.768, 8.64, 14.251], [5.908, 9.541, 12.393], [5.168, 9.23, 14.563], [2.888, 4.077, 17.962], [9.062, 10.03, 17.771], [0.911, 5.649, 11.877], [7.851, 4.17, 12.106], [9.89, 3.589, 15.575], [0.774, 2.083, 20.079], [3.175, 0.553, 14.638], [9.886, 0.264, 19.573], [7.15, 2.176, 17.774], [2.955, 5.832, 11.747]]}, "structure_after_r2SCAN": {"cell_angstrom": [10.5, 10.5, 29.0], "elements": "Si O Si Si Si O O O O Si O O Si O O O O O Si O O Si O O Si Si O Si O Si O O O O Si O O Si O Si O O O Si Si O Si Si Si O Si O O O Si O O O O O O O O Si O O O O O Si O O Hf O Hf O O O O O O Hf O O O Hf Hf O Hf O O Hf Hf Hf O O Hf O Hf O O Hf Hf Hf O Hf O O O Hf O O Hf Hf Hf O O O O O O Hf O O Hf O O O O O O O O O O Hf O O Hf Hf O O O O O O Tm O O La O La La O O O Tm O Tm O O Tm La O", "tags": "00001001110001000001110011011001110110111000011011000011100110111100100022121212221221212222211121112112212222112212212112211122222111111211111111111111111111111111", "positions_angstrom": [[8.664, 9.329, 6.179], [10.185, 8.838, 6.118], [7.684, 6.596, 6.032], [7.259, 2.282, 8.458], [8.93, 8.51, 11.116], [2.057, 10.131, 6.1], [5.978, 1.662, 7.664], [9.694, 2.182, 11.262], [3.636, 2.223, 16.454], [2.818, 2.359, 9.062], [9.453, 3.037, 5.185], [3.985, 9.291, 7.575], [4.941, 5.082, 6.205], [10.311, 0.209, 9.448], [10.035, 4.465, 7.434], [1.264, 8.725, 8.164], [8.048, 9.364, 7.699], [1.68, 3.224, 8.231], [7.469, 8.053, 8.498], [3.504, 3.813, 14.417], [3.787, 7.367, 9.728], [2.943, 2.387, 14.944], [6.226, 5.941, 5.689], [8.746, 0.332, 5.568], [5.273, 4.376, 9.132], [4.322, 6.508, 11.04], [8.416, 2.32, 7.342], [9.168, 0.906, 10.429], [4.118, 3.276, 9.287], [5.539, 1.998, 6.118], [4.389, 0.881, 5.848], [8.478, 7.759, 12.44], [0.958, 7.733, 13.126], [7.815, 1.314, 9.632], [3.386, 0.126, 6.889], [2.765, 1.523, 10.501], [0.603, 5.063, 9.859], [2.026, 5.938, 6.052], [10.334, 8.17, 10.362], [3.243, 10.467, 10.776], [6.751, 3.706, 9.012], [6.88, 1.986, 5.195], [7.811, 8.13, 5.43], [4.512, 8.522, 8.876], [0.859, 4.606, 8.348], [8.791, 10.106, 11.361], [7.857, 1.426, 13.995], [1.22, 8.806, 6.542], [9.288, 3.467, 12.232], [5.309, 5.315, 10.452], [9.922, 4.499, 5.805], [8.8, 5.603, 5.41], [1.813, 5.718, 7.653], [5.887, 7.891, 8.358], [7.49, 5.761, 15.557], [7.046, 1.14, 12.652], [3.694, 10.062, 12.24], [4.932, 5.23, 7.809], [3.539, 5.602, 5.587], [1.972, 9.544, 10.457], [10.574, 4.3, 12.797], [0.9, 5.006, 5.289], [4.581, 9.843, 9.927], [0.699, 9.329, 9.542], [7.756, 8.101, 10.061], [8.73, 2.831, 13.679], [4.967, 3.49, 5.894], [1.839, 7.519, 5.799], [1.335, 2.452, 15.219], [8.409, 1.913, 5.771], [7.998, 6.759, 7.646], [3.024, 1.074, 8.133], [6.504, 5.993, 21.828], [7.616, 4.243, 21.537], [4.729, 1.034, 19.235], [10.337, 0.741, 21.34], [5.69, 4.5, 17.332], [7.947, 2.494, 23.351], [8.96, 2.71, 19.111], [5.138, 2.491, 23.303], [10.336, 4.236, 21.335], [3.84, 0.74, 22.926], [8.987, 10.787, 14.382], [2.368, 0.74, 21.534], [7.618, 0.745, 21.538], [10.356, 0.775, 15.844], [1.253, 2.49, 21.816], [0.939, 6.008, 19.677], [1.254, 9.49, 21.819], [2.696, 9.491, 23.349], [2.695, 2.493, 23.342], [9.092, 4.24, 22.924], [1.254, 5.989, 21.818], [2.095, 2.849, 17.814], [0.625, 4.303, 17.491], [0.868, 9.431, 19.584], [6.505, 9.495, 21.826], [3.259, 6.534, 15.589], [10.252, 7.702, 19.234], [8.982, 6.003, 18.869], [5.088, 0.743, 21.343], [3.996, 7.938, 19.511], [1.741, 6.145, 17.032], [9.092, 0.743, 22.926], [7.949, 5.992, 23.353], [4.394, 4.947, 15.757], [10.39, 2.491, 23.296], [5.139, 5.992, 23.302], [2.366, 7.74, 21.535], [6.502, 2.494, 21.827], [3.436, 9.948, 19.176], [2.841, 7.662, 17.935], [3.841, 7.74, 22.927], [3.838, 4.24, 22.926], [1.977, 9.46, 17.493], [10.335, 7.739, 21.336], [5.138, 9.49, 23.299], [6.092, 5.513, 14.686], [2.695, 5.99, 23.348], [3.621, 2.663, 19.136], [6.128, 2.531, 19.698], [9.094, 7.741, 22.927], [7.948, 9.497, 23.353], [3.569, 9.702, 16.325], [4.849, 4.464, 19.204], [8.501, 8.586, 19.141], [5.087, 7.741, 21.343], [10.39, 5.989, 23.292], [5.087, 4.241, 21.344], [2.367, 4.242, 21.531], [10.39, 9.486, 23.295], [9.456, 2.424, 16.284], [5.696, 0.759, 17.578], [0.575, 5.999, 15.452], [5.752, 8.436, 18.875], [4.982, 0.442, 15.645], [0.469, 7.834, 17.352], [7.616, 7.744, 21.543], [10.072, 4.341, 19.256], [7.282, 7.197, 18.496], [6.765, 1.613, 15.201], [6.411, 5.819, 19.716], [3.762, 5.973, 19.701], [8.523, 5.978, 14.295], [8.194, 4.55, 16.311], [5.393, 7.281, 11.998], [7.131, 5.972, 12.608], [7.394, 7.081, 16.479], [1.12, 9.583, 15.485], [9.938, 7.945, 14.756], [1.333, 0.965, 17.582], [2.973, 8.699, 14.112], [6.048, 9.721, 12.209], [5.451, 9.498, 14.363], [3.14, 4.649, 17.422], [9.444, 10.472, 17.336], [0.993, 5.986, 11.756], [8.185, 4.467, 11.643], [10.071, 4.121, 15.156], [1.034, 2.666, 19.617], [3.616, 1.119, 14.243], [10.172, 0.862, 19.118], [7.379, 2.591, 17.393], [3.066, 5.976, 11.839]]}, "notes_on_the_results": {"known_limit": "Where our DFT code holds a lanthanide's 4f shell in the core, it uses pslibrary's PAW files with an added f projector. That projector was set by agreement with VASP, so a repeat in VASP isn't wholly independent. "}, "run_times": ["melt and quench of 2 cells with the learned potential PET-MAD, 64 runs (164 atoms): 2,121 to 5,505 s each on 4 vCPUs (AMD EPYC, Intel Xeon).", "r²SCAN relaxation in our DFT code, 128 runs (164 atoms): 119 to 1,366 s each on 16 vCPUs (AMD EPYC, Intel Xeon).", "HSE06 single point in our DFT code, 4 runs (164 atoms): 464 to 1,400 s each on 16 vCPUs (AMD EPYC, Intel Xeon)."]}